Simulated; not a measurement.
{"formula": "Nb2Se9", "space_group": "P-1", "property": "point defect", "of": {"defect": "interstitial H"}, "method": {"name": "HSE06 supercell at one k-point, with the atoms held where r²SCAN+rVV10 left them after a search in PBEsol, and corrected for its size", "program": "VASP 6.6.1, with our DFT code for the band gap and the permittivities, and pydefect 0.10.1 for the correction", "known_error": "Hydrogen's levels were 0.09 eV from measured ones on average in eight semiconductors."}, "notes": ["Charges from +1 to −1 were calculated, in a supercell of 66 atoms whose images lie 11.9 Å apart. There, at one mean-value k-point, away from Γ, VASP relaxed 14 defect structures with PBEsol, and then, with r²SCAN+rVV10, the best at each charge that the defect held. A relaxation stops, often at its first step in the second functional, once it is predicted to gain under 4 meV more in the first or 8 meV in the second, and that gain is counted. One that runs out of steps may have up to 50 meV left. The size correction (after Kumagai and Oba) uses a static permittivity of 7 to 22 by axis.", "Only its likeliest places were calculated, so a lower one may have been missed. Only the nearest neighbours are listed, so longer bonds may be left out."], "caution": "The crystal's structure or ground state is in some doubt; see the notes after the results.", "structure": {"cell": {"a": 8.213, "b": 8.351, "c": 8.464, "alpha": 98.83, "beta": 94.66, "gamma": 91.96}, "sites": [["Nb", "2i", 0.0838, 0.1375, 0.1023], ["Nb", "2i", 0.4109, 0.4022, 0.3626], ["Se", "2i", 0.0515, 0.5936, 0.7793], ["Se", "2i", 0.0759, 0.8405, 0.1747], ["Se", "2i", 0.1089, 0.2878, 0.4146], ["Se", "2i", 0.1666, 0.0258, 0.8104], ["Se", "2i", 0.2303, 0.4265, 0.0884], ["Se", "2i", 0.311, 0.6824, 0.5046], ["Se", "2i", 0.4046, 0.0954, 0.1913], ["Se", "2i", 0.4646, 0.3039, 0.6445], ["Se", "2i", 0.4734, 0.6889, 0.917]], "relaxed_in": "r²SCAN+rVV10", "starting_structure": "a calculated one from the Materials Project"}, "values": {"host_band_gap_eV": 1.48, "stable_charges": [0, -1], "transition_levels": [{"charges": "0/-1", "above_valence_band_eV": 0.56, "below_conduction_band_eV": 0.92}]}, "ground_state": {"method": "r²SCAN+rVV10", "program": "our DFT code", "energy_above_hull_meV_per_atom": 0, "magnetic_order": "none"}, "notes_on_the_results": {"notes": ["VASP then ran HSE06 on three of the defect's structures and on the perfect cell, with the atoms held. Those are the states that were stable in r²SCAN or might become so, and the hybrid hasn't tested any other charge. The valence-band top is the perfect cell's highest level, moved by r²SCAN's step from its k-point to the true top, and the gap of 1.5 eV is HSE06's by our DFT code.", "As the Fermi level rises through the gap, the defect's charge goes from 0 to −1. (0/−1) lies 0.56 eV above the valence-band top and 0.92 eV below the conduction-band bottom. No positive state was found to be stable in the gap (though the crossing (+1/0) lies only 0.15 eV inside the valence band).", "Counting from the valence-band top, the study from r²SCAN+rVV10's energies, in the same gap, has (0/−1) at 0.59 eV.", "At a charge of 0, with one unpaired electron and 81% of the atoms' spin on two Nb, it has 1 Se at 1.46 Å. At a charge of −1, it has 1 Se at 1.46 Å.", "The remaining notes are on the crystal's structure and ground state.", "At its size, the gap in r²SCAN+rVV10 is typically 20 to 40% too narrow, by our tests, and can be under half the real one."]}, "run_times": {"this_property": ["Our DFT code, r²SCAN single point, 2 runs (22 atoms): 9 s (3×3×3 k-mesh) and 18 s (80 k-points) on 16 vCPUs (AMD EPYC).", "Our DFT code, r²SCAN single point with band energies, 4 runs (22 atoms): from 10 s (36 k-points, bands at 4 k-points) to 52 s (48 k-points, bands at 151 k-points) on 16 vCPUs (AMD EPYC), summing to 1.9 min.", "Our DFT code, HSE06 single point with band energies (22 atoms, 24 k-points, bands at 3 k-points): 6.0 min on 32 vCPUs (AMD EPYC).", "Our DFT code, r²SCAN DFPT Γ-point phonons, permittivity and Born charges with their ground state (22 atoms, 48 k-points, further k-points of its own for the field's response): 6.9 min on 16 vCPUs (AMD EPYC).", "pydefect, finite-size charge corrections, 16 runs: 2 to 3 s each on 4 vCPUs (AMD EPYC), summing to 35 s.", "Its runs, timed or not, include those on the perfect crystal, and the semilocal search for the defect's structures."]}}